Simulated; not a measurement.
{"formula": "InI", "space_group": "Cmcm", "property": "the formation energy and the cohesive energy", "method": {"name": "the RPA on formation and cohesion, starting from the crystal as relaxed in r²SCAN+rVV10", "program": "VASP 6.6.1", "as_run": ["VASP calculated the energy by the RPA, with exact exchange, on r²SCAN's orbitals, for the structure that r²SCAN+rVV10 relaxed, and moved no atom."], "by_quantity": ["formation energy, cohesive energy: RPA"], "in_general": "Exact exchange plus correlation in the random-phase approximation (RPA), on r²SCAN's orbitals, for the relaxed crystal, its elements and most free atoms, without vibrations. It takes metals and magnets. In our tests it missed 41 measured formation enthalpies by 0.05 eV per atom on average, and r²SCAN by 0.07. Twelve light insulators' cohesive energies were 0.1 to 0.4 eV per atom below the measurements in Goldzak et al. (2022). VASP gives the exchange and correlation energies. In a second check, our DFT code repeats them for the crystal and most elements, but no free atom. Our own scripts combine and extrapolate runs with several cutoffs, k-meshes, boxes and frozen cores.", "caveats": ["The error is judged from the changes with the k-mesh and from tests against a second program. The cohesive energy's error also has an allowance for the free atoms, which is largest, and partly a guess, for an open d shell. Both errors leave out the RPA's own error.", "The RPA's orbitals, r²SCAN's and not PBEsol's, were chosen here partly because they matched measured energies and volumes slightly better, in tests that may have included this crystal."]}, "notes": ["VASP calculated the energy by the RPA, with exact exchange, on r²SCAN's orbitals, for the structure that r²SCAN+rVV10 relaxed, and moved no atom.", "The error is judged from the changes with the k-mesh and from tests against a second program. The cohesive energy's error also has an allowance for the free atoms, which is largest, and partly a guess, for an open d shell. Both errors leave out the RPA's own error. Between two forms of one formula the elements cancel, which usually leaves an error of 0.01 to 0.025 eV per atom. The calculations went as far as 64 k-points for InI."], "values": {"formation_energy_by_the_RPA_in_eV_per_atom": -0.56, "cohesive_energy_by_the_RPA_in_eV_per_atom": 2.38}, "structure": {"cell": {"a": 4.831, "b": 12.653, "c": 4.711}, "sites": [["In", "4c", 0, 0.0995, 0.25], ["I", "4c", 0, 0.353, 0.25]], "relaxed_in": "r²SCAN+rVV10", "starting_structure": "a measured one from the Crystallography Open Database"}, "notes_on_the_results": {"notes": ["Formation energy by the RPA: −0.56 ± 0.03 eV per atom, from fcc In (space group Fm-3m) and solid I₂ (space group Cmce), whose energies were found beforehand. Solid In and I are as r²SCAN+rVV10 relaxed them.", "r²SCAN+rVV10 itself gives a formation energy of −0.522 eV per atom.", "Cohesive energy by the RPA: 2.38 ± 0.06 eV per atom, from free atoms, without zero-point motion. For comparison, it gives 2.47 for fcc In and 1.18 for solid I₂, in eV per atom.", "r²SCAN+rVV10 itself gives a cohesive energy of 2.57 eV per atom. On the same structure as the RPA, exact exchange alone gives 1.2 eV per atom. All of these leave out spin–orbit coupling, which lowers a free atom of In or I, whose shell is open. That alone would make a measured cohesive energy lower, by up to about 0.26 eV per atom."], "on_the_method": {"uncertainty_of_the_calculation": {"formation energy": "0.03 eV per atom", "cohesive energy": "0.06 eV per atom"}}}, "run_times": {"this_calculation": ["Choice of k-meshes: 1 s on 4 vCPUs (Intel Xeon).", "VASP, r²SCAN ground state, 7 runs (4 atoms): from 13 s (4×4×4 k-mesh) to 74 s (864 k-points) on 16 vCPUs, summing to 2.8 min.", "VASP, RPA@r²SCAN total energy with its ground state (4 atoms, 12 k-points, 400 eV cutoff, all bands, 267 eV response cutoff): 11 min on 32 vCPUs (Intel Xeon).", "VASP, EXX@r²SCAN energy with its ground state, 2 runs (4 atoms, 3×3×3 k-mesh): 26 to 60 s each on 16 vCPUs (AMD EPYC).", "VASP, RPA@r²SCAN total energy at reduced cutoffs with its ground state (4 atoms, 12 k-points, 320 eV cutoff, bands to 220 eV, 150 eV response cutoff): 4.7 min on 16 vCPUs (Intel Xeon).", "VASP, RPA@r²SCAN total energy at reduced cutoffs with its ground state, 2 runs (4 atoms, 320 eV cutoff, bands to 220 eV, 150 eV response cutoff): 4.2 min (3×3×3 k-mesh) and 13 min (4×4×4 k-mesh) on 32 vCPUs (AMD EPYC).", "Together these used 18 vCPU-hours."]}}